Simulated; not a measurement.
{"formula": "DyPdBi", "space_group": "F-43m", "property": "point defect", "of": {"defect": "Sb on Bi's site"}, "method": {"name": "r²SCAN supercell at one k-point, searched from several starting structures in PBEsol, corrected for its size, and set against HSE06's band edges", "program": "VASP 6.6.1, with our DFT code for the band edges and the permittivity, and pydefect 0.10.1 for the correction", "known_error": "This sort of defect wasn't checked systematically, but donors' levels deeper than 0.1 eV were 0.4 eV from measured ones on average, and anion vacancies' 0.6 eV; formation energies were 0.5 eV off for Schottky and Frenkel pairs, nearly all in halides, and a like calculation of neutral oxygen vacancies was 0.8 eV off; those tests had no host whose gap r²SCAN closes."}, "notes": ["Charges from +2 to −2 were calculated, in a supercell of 48 atoms whose images lie 11.5 Å apart. There, at one mean-value k-point, away from Γ, VASP relaxed 15 defect structures with PBEsol, and then, with r²SCAN, the best at each charge that the defect held. A relaxation stops, often at its first step in the second functional, once it is predicted to gain under 4 meV more in the first or 8 meV in the second, and that gain is counted. One that runs out of steps may have up to 50 meV left. The size correction (after Kumagai and Oba) uses a static permittivity of 20, from our DFT code's perturbation theory with r²SCAN. That functional gives this crystal a direct gap of only 0.09 eV, so the permittivity is a rough one, from a coarse k-mesh that avoids the points of high symmetry.", "An electron that might trap itself beside it wasn't sought. Only the nearest neighbours are listed, so longer bonds may be left out.", "The remaining notes are on the crystal's structure and ground state.", "Dy is calculated as trivalent, with its 4f electrons held in the core, so their moment and levels are left out. Its PAW file is pslibrary's, regenerated with an added f projector that was set by agreement with VASP.", "Without spin–orbit coupling, the gap in r²SCAN of a compound of Pb, Bi or Po can be far wider than the real one, as it is in PbTe and Bi₂Te₃.", "The ground state's values with spin–orbit coupling are our DFT code's without it, plus the changes that VASP finds in r²SCAN, since our DFT code can't add it with our PAW files that hold 4f electrons in the core."], "values": {"host_band_gap_eV": 0.24, "stable_charges": [0], "transition_levels": [], "formation_energy_with_fermi_level_at_valence_band_top_eV": {"0": 0.02}, "formation_energy_with_fermi_level_in_mid_gap_eV": 0.02, "growth_for_these_energies": {"favours_the_defect": "most", "chemical_potentials_from_elements_at_0_K_eV": {"Sb": -0.59, "Bi": 0.0}, "in_equilibrium_with": ["solid DyPdSb from the Materials Project"]}}, "structure": {"cell": {"a": 6.668}, "sites": [["Dy", "4a", 0, 0, 0], ["Pd", "4c", 0.25, 0.25, 0.25], ["Bi", "4b", 0.5, 0.5, 0.5]], "relaxed_in": "r²SCAN", "starting_structure": "a calculated one from the Materials Project"}, "ground_state": {"method": "r²SCAN", "program": "our DFT code", "energy_above_hull_meV_per_atom": 0, "magnetic_order_without_4f_moments": "none"}, "notes_on_the_results": {"notes": ["Aligned by the mean electrostatic potential, HSE06's valence-band top lies 0.10 eV below r²SCAN's, and its conduction-band bottom 0.07 eV above r²SCAN's, whose gap is 0.07 eV with the supercell's settings. Spin–orbit coupling is left out, and may narrow that gap by up to about 1 eV. The 4f electrons of Dy are held in the core, so any band edge, level or trapping that they would bring is left out. Unless it is said below, a deep level stays put while those edges move, so its depth changes by that edge's shift.", "The defect is neutral at every Fermi level, with no level in the gap.", "At a charge of 0, it has 4 Pd at 2.83 Å and 6 Dy at 3.32 Å, where Bi had 4 Pd at 2.89 Å and 6 Dy at 3.33 Å."]}, "run_times": {"this_property": ["Our DFT code, r²SCAN single point, 2 runs (3 atoms): 4 s (5×5×5 k-mesh) and 13 s (14×14×14 k-mesh) on 4 vCPUs (AMD EPYC).", "Our DFT code, HSE06 single point (3 atoms, 6×6×6 k-mesh): 9 s on 16 vCPUs (AMD EPYC).", "Our DFT code, HSE06 single point with band energies, 3 runs (3 atoms, 6×6×6 k-mesh, bands at 2 k-points): 20 to 24 s each on 16 vCPUs (AMD EPYC), summing to 65 s.", "Our DFT code, r²SCAN single point with band energies (3 atoms, 6×6×6 k-mesh, bands at 4 k-points): 4 s on 4 vCPUs (AMD EPYC).", "Our DFT code, r²SCAN DFPT permittivity and Born charges with their ground state (3 atoms, 5×5×5 k-mesh): 43 s on 4 vCPUs (AMD EPYC).", "Our DFT code, r²SCAN DFPT Γ-point phonons with their ground state (3 atoms, 5×5×5 k-mesh): 58 s on 4 vCPUs (AMD EPYC).", "pydefect, finite-size charge corrections, 12 runs: 2 to 7 s each on 4 vCPUs (AMD EPYC), summing to 64 s.", "Its runs, timed or not, include those on the perfect crystal, and any on an element, but not those behind its hull of competing phases."]}}